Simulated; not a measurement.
{"formula": "Sc2O3", "space_group": "Pna2_1", "property": "refractive index and optical absorption", "method": {"name": "r²SCAN by independent particles, moved to HSE06's gap, without excitons, local fields, phonons or spin–orbit coupling", "program": "dft", "known_error": "In our tests on 54 crystals with direct gaps over 1.2 eV, it missed the refractive index measured below the gap by 3% on average, while Abbe numbers were about a quarter too high, and absorption near the edge was often only half the measured."}, "notes": ["The remaining notes are on the crystal's structure and ground state.", "The gap in r²SCAN is typically 20 to 30% too narrow, by our tests."], "caution": "The crystal's structure or ground state is in some doubt; see the notes after the results.", "values": {"refractive_index_at_long_wavelengths": 1.96, "electronic_permittivity": 3.85, "refractive_index_at_589_nm": 2.0, "refractive_index_at_589_nm_by_polarisation": {"along a": 2.03, "along b": 1.99, "along c": 1.97}, "birefringence_at_long_wavelengths": 0.052, "birefringence_at_589_nm": 0.055, "abbe_number": 40, "onset_of_direct_absorption_at_1_per_μm_eV": 6.12, "onset_above_band_gap_eV": 0.13, "onset_of_direct_absorption_at_10_per_μm_eV": 6.39, "direct_absorption_at_589_nm_per_μm": 0, "efficiency_of_an_ideal_solar_cell_0.5_μm_thick_by_direct_absorption_percent": 0.0}, "measured": ["Measured on Sc2O3 (Ia-3): electronic permittivity 4 (from n squared).", "Measured on Sc2O3 (Ia-3): electronic permittivity 4 (square of refractive index).", "Measured on Sc2O3 (Ia-3): refractive index 1.9943 (single crystal, at 589.3 nm, small-prism refractometry).", "Measured on Sc2O3 (Ia-3): refractive index 1.994 (at 589 nm).", "Measured on Sc2O3 (phase not stated): refractive index 1.994 (at 589 nm, only one index listed).", "Measured on Sc2O3 (cubic, Ia-3): refractive index 1.9943 (at 589 nm)."], "structure": {"cell": {"a": 5.404, "b": 9.173, "c": 9.941}, "sites": [["Sc", "4a", 0.182, 0.0335, 0], ["Sc", "4a", 0.1862, 0.6608, 0.008], ["Sc", "4a", 0.1921, 0.3461, 0.7824], ["Sc", "4a", 0.1991, 0.3581, 0.201], ["O", "4a", 0.0128, 0.8281, 0.128], ["O", "4a", 0.0199, 0.4832, 0.632], ["O", "4a", 0.0442, 0.1754, 0.1428], ["O", "4a", 0.1518, 0.6658, 0.3685], ["O", "4a", 0.1546, 0.9919, 0.4095], ["O", "4a", 0.1576, 0.3394, 0.4005]], "relaxed_in": "r²SCAN", "starting_structure": "a calculated one from the Alexandria database"}, "ground_state": {"method": "r²SCAN", "program": "dft", "energy_above_hull_meV_per_atom": 95, "magnetic_order": "none"}, "notes_on_the_results": {"notes": ["Every transition is moved up by 1.24 eV, which makes the least direct gap 6.04 eV, as in HSE06. The band gap in HSE06 is 5.99 eV, and without phonons nothing is absorbed between the two.", "The transition across r²SCAN's least direct gap, at Γ, is weak: its Kane energy 2|p|²/m is 0.08 eV, as a mean over polarisations (0.00 along a, 0.00 along b and 0.24 along c). The first transition at that point whose mean Kane energy is 1 eV or more lies 0.63 eV higher.", "The polarisations' onsets lie close together: their spread, from where one reaches 1 per μm to where all do, is 0.07 eV.", "Up to 13 eV, the mean ε₂, smoothed by 0.1 eV, has a peak of 6.8 at 9.6 eV.", "The onsets share the error of HSE06's gap. In our tests on crystals other than halides to which it gave 4 to 6 eV, HSE06 missed 14 measured band gaps by 0.4 eV on average, nearly always too narrow, and 28 edges of absorption by as much, either way.", "The remaining notes are on the crystal's structure and ground state.", "The crystal lies 95 meV per atom above another structure of this formula, a measured one (COD 4501808) in space group Ia-3."]}, "run_times": {"this_property": ["HSE06 single point with band energies (40 atoms, 12 k-points, bands at 6 k-points): 1.9 min on 16 vCPUs (Intel Xeon).", "r²SCAN single point with independent-particle optics (40 atoms, 45 k-points, 350 bands, k·p interpolation between the k-points): 3.5 min on 16 vCPUs (Intel Xeon).", "r²SCAN single point with independent-particle optics (40 atoms, 45 k-points, 1 k-point for the optics, 151 empty bands): 65 s on 16 vCPUs (Intel Xeon).", "Together these used 1.7 vCPU-hours."]}}